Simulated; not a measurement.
{"formula": "Ba2GaSbO6", "space_group": "Fm-3m", "property": "relaxed structure and formation energy", "method": {"name": "r²SCAN", "program": "dft", "known_error": "On oxides and halides in our tests, it missed measured formation enthalpies by 0.07 eV per atom and volumes by 1% on average. Its competing phases and elements may have used any of our builds. Put on one zero, their energies agreed within 0.13 meV per atom in nine of ten, but about one magnetic run in fifty ended in another state."}, "notes": ["A learned potential took the relaxation's first steps, and DFT finished it. No distortion of lower symmetry was looked for, except any that an order of spins or orbitals brings, so the crystal may be unstable against one.", "The values with spin–orbit coupling rest on a further run, with no atom moved. All the others leave it out.", "The hull is built from a list of measured and predicted phases of these elements, in the same method. Most of those were relaxed by a learned potential and then loosely by DFT, which in a few left the potential's cell as it was.", "The formation energy is relative to bcc Ba, α-Ga, rhombohedral Sb and O₂ molecules.", "Our list of phases has no other structure of this formula, so none was compared.", "The gap in r²SCAN is typically 20 to 30% too narrow, by our tests."], "structure": {"cell": {"a": 8.059}, "sites": [["Ba", "8c", 0.25, 0.25, 0.25], ["Ga", "4a", 0, 0, 0], ["Sb", "4b", 0.5, 0.5, 0.5], ["O", "24e", 0.2513, 0, 0]], "relaxed_in": "r²SCAN", "before_relaxation": {"source": "a calculated one from the Alexandria database", "space_group": "Fm-3m", "cell": {"a": 8.174}, "sites": [["Ba", "8c", 0.25, 0.25, 0.25], ["Ga", "4a", 0, 0, 0], ["Sb", "4b", 0.5, 0.5, 0.5], ["O", "24e", 0.2514, 0, 0]]}}, "values": {"formation_energy_eV_per_atom": -2.42, "energy_above_hull_meV_per_atom": 0, "cohesive_energy_eV_per_atom": 5.07, "band_gap_eV": 1.15, "gap_is_direct": true, "least_direct_gap_eV": 1.15, "density_g_per_cm3": 7.13, "volume_Å3_per_atom": 13.09, "magnetic_order": "none", "formation_energy_with_spin_orbit_eV_per_atom": -2.415, "band_gap_with_spin_orbit_eV": 1.15, "least_direct_gap_with_spin_orbit_eV": 1.15, "dimensions_of_bonding": 3, "is_polar": false, "nearest_neighbours_Å": {"Sb–O": 2.0, "Ga–O": 2.03, "Ba–O": 2.85}, "neighbours": {"Ba": "12 O at 2.85 Å [BaO₁₂ cuboctahedron]", "Ga": "6 O at 2.03 Å [GaO₆ octahedron]", "Sb": "6 O at 2.00 Å [SbO₆ octahedron]", "O": "1 Sb at 2.00 Å, 1 Ga at 2.03 Å (Sb–O–Ga 180°) and 4 Ba at 2.85 Å"}, "shortest_distances_of_other_pairs_Å": {"Ba–Ga": 3.49, "Ba–Sb": 3.49}, "lowest_mixture_of_other_formulas": [{"formula": "Ba4Sb2O9", "space_group": "P6_3/m", "share_of_atoms": 0.5, "formation_energy_eV_per_atom": -2.485, "structure_is_by_analogy": true}, {"formula": "BaGa2O4", "space_group": "Cmc2_1", "share_of_atoms": 0.35, "formation_energy_eV_per_atom": -2.454, "structure_is_by_analogy": true}, {"formula": "BaSb2O6", "space_group": "P-31m", "share_of_atoms": 0.15, "formation_energy_eV_per_atom": -2.075, "structure_is_from": "the Materials Project"}], "energy_above_that_mixture_meV_per_atom": -7}, "notes_on_the_results": {"notes": ["Through its 12 O, Ba shares faces with 6 Ba, 4 Ga and 4 Sb, and corners with 12 Ba. Through its 6 O, Ga shares faces with 8 Ba, and corners with 6 Sb. Through its 6 O, Sb shares faces with 8 Ba, and corners with 6 Ga.", "The relaxed crystal is itself among the listed phases, one from OQMD.", "No moments survive from a start with parallel spins.", "The band gap is direct, at Γ."]}, "run_times": {"relaxation_and_ground_state": ["The learned potential PET-MAD, first guess at the structure, which DFT may not use (10 atoms): 17 s on 4 vCPUs (Intel Xeon).", "r²SCAN single point, 3 runs (10 atoms): from 5 s (4×4×4 k-mesh) to 7 s (7×7×7 k-mesh) on 4 vCPUs (AMD EPYC), summing to 19 s.", "r²SCAN relaxation (10 atoms, 4×4×4 k-mesh, 4 steps): 7 s on 4 vCPUs (AMD EPYC).", "r²SCAN single point with band energies, 2 runs (10 atoms, 4×4×4 k-mesh): 5 s (bands at 2 k-points) and 8 s (bands at 32 k-points) on 4 vCPUs (AMD EPYC).", "r²SCAN+SOC single point with band energies (10 atoms, 4×4×4 k-mesh, bands at 5 k-points): 8 s on 4 vCPUs (AMD EPYC).", "Together these used 4.3 vCPU-minutes."]}}